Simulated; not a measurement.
{"formula": "C16H24B2P2", "space_group": "P-1", "property": "spin–orbit splittings at the band edges", "method": {"name": "r²SCAN with spin–orbit coupling", "program": "dft", "known_error": "In our tests on 11 semiconductors with no atom heavier than tellurium, r²SCAN's split-off energies were typically 5% under the measured ones (in Carrier and Wei, arXiv:cond-mat/0403409), while its gaps are usually too narrow, and its spin splittings have had only one test against measurement (Sakano et al., arXiv:1205.3005)."}, "notes": ["The bands, and so the gap, were made self-consistent with spin–orbit coupling, with no atom moved.", "The crystal has an inversion, which with time reversal keeps every level twofold, so no band's spins are split.", "Coordinates of k are in the reciprocal axes of the conventional cell.", "The remaining notes are on the crystal's structure and ground state.", "In a crystal of molecules, the gap in r²SCAN+rVV10 was typically 35 to 45% narrower than by G₀W₀ in our tests."], "values": {"r²SCAN_gap_without_the_coupling_eV": 4.25, "r²SCAN_gap_with_the_coupling_eV": 4.25, "valence_top_at": "zone-boundary point k = (0, 0.5, −0.5)", "conduction_bottom_at": "zone-boundary point k = (0.5, −0.5, 0)", "valence_spin_splitting_meV": 0, "valence_spin_splitting_coefficient_α_eV_Å": 0, "conduction_spin_splitting_meV": 0, "conduction_spin_splitting_coefficient_α_eV_Å": 0}, "structure": {"cell": {"a": 6.721, "b": 7.544, "c": 8.929, "alpha": 99.14, "beta": 109.85, "gamma": 99.81}, "sites": [["C", "2i", 0.0477, 0.25, 0.3777], ["C", "2i", 0.0646, 0.1242, 0.2533], ["C", "2i", 0.0866, 0.0451, 0.8165], ["C", "2i", 0.1206, 0.7939, 0.5671], ["C", "2i", 0.2558, 0.09, 0.761], ["C", "2i", 0.272, 0.9634, 0.636], ["C", "2i", 0.2863, 0.4836, 0.8366], ["C", "2i", 0.4253, 0.677, 0.9351], ["H", "2i", 0.0695, 0.143, 0.9116], ["H", "2i", 0.1353, 0.6987, 0.469], ["H", "2i", 0.1679, 0.3812, 0.4306], ["H", "2i", 0.1981, 0.1578, 0.2126], ["H", "2i", 0.1534, 0.4408, 0.8773], ["H", "2i", 0.2126, 0.4859, 0.7077], ["H", "2i", 0.2194, 0.494, 0.1714], ["H", "2i", 0.2522, 0.7676, 0.2429], ["H", "2i", 0.3233, 0.7766, 0.9218], ["H", "2i", 0.4018, -0.0015, 0.5918], ["H", "2i", 0.4435, 0.637, 0.3924], ["H", "2i", 0.4471, 0.2781, 0.1102], ["B", "2i", 0.3431, 0.6418, 0.2521], ["P", "2i", 0.449, 0.312, 0.8464]], "relaxed_in": "r²SCAN+rVV10", "starting_structure": "a measured one from the Crystallography Open Database"}, "ground_state": {"method": "r²SCAN+rVV10", "program": "dft", "energy_above_hull_meV_per_atom": 151, "magnetic_order": "none"}, "notes_on_the_results": {"notes": ["Without the coupling, neither edge is a threefold level that lies clear of the other bands, so no split-off energy is given."]}, "run_times": {"this_property": ["r²SCAN single point, 2 runs (44 atoms): 9 s (36 k-points) and 15 s (112 k-points) on 16 vCPUs (AMD EPYC).", "r²SCAN single point with band energies, 3 runs (44 atoms, 36 k-points): from 9 s (bands at 105 k-points) to 11 s (bands at 45 k-points) on 16 vCPUs (AMD EPYC), summing to 29 s.", "r²SCAN+SOC single point with band energies (44 atoms, 36 k-points, with a search for the band edges over many further k-points): 21 s on 16 vCPUs (AMD EPYC).", "Together these used 20 vCPU-minutes."]}}